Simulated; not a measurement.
{"material": "amorphous Al₇₆Ba₁₂Sr₁₂ oxynitride with 31% N", "nominal_atomic_percent": {"Al": 34.63, "Ba": 5.47, "N": 16.88, "O": 37.56, "Sr": 5.47}, "how_its_cells_were_made": "The learned potential PET-MAD-S 1.6 cooled 6 melts of about 101 atoms (starting temperature 3400 to 4000 K) at 75 to 89 K/ps, with its pressure corrected to DFT's, to 45% of their starting temperature, and then to 300 K in a few ps. VASP, in r²SCAN+rVV10 without spin, then relaxed each glass's atoms and volume at 0 K. Springs kept the hot anions from pairing. So fast a quench leaves more disorder than a real glass has, and the composition may really crystallise or unmix.", "cell": "Number 6 of 6. One cell's values scatter about the glass's.", "atoms_in_the_cell": {"Al": 35, "Ba": 6, "N": 17, "O": 38, "Sr": 5}, "structure": {"method": "A learned potential's quench, last relaxed in r²SCAN+rVV10 by our DFT code.", "cubic_cell_side_angstrom": 11.117, "positions_angstrom": {"Al": [[3.78, 9.24, 2.46], [10.63, 3.01, 7.07], [2.66, 9.74, 5.39], [7.8, 4.49, 5.73], [8.54, 1.64, 4.7], [2.11, 6.51, 9.36], [1.02, 8.53, 1.25], [8.76, 1.52, 1.58], [6.77, 2.69, 10.02], [10.83, 8.72, 9.68], [0.29, 0.9, 5.25], [2.72, 9.33, 10.58], [2.05, 4.66, 6.89], [8.11, 2.11, 7.31], [1.46, 10.95, 2.82], [3.12, 7.74, 7.44], [5.67, 4.75, 0.78], [3.34, 6.6, 1.0], [2.63, 1.32, 7.18], [8.77, 4.03, 1.0], [2.16, 3.29, 4.77], [4.75, 0.37, 9.25], [0.26, 2.64, 2.52], [5.04, 9.89, 6.78], [7.47, 6.11, 3.04], [11.05, 0.09, 0.34], [3.0, 4.14, 2.23], [9.51, 2.03, 9.74], [5.54, 8.67, 4.09], [0.25, 8.2, 7.23], [6.25, 7.99, 1.14], [10.76, 0.25, 8.3], [9.45, 6.94, 0.66], [8.89, 6.82, 5.68], [0.55, 5.37, 0.82]], "Ba": [[1.03, 7.09, 4.15], [5.09, 1.57, 4.96], [5.18, 0.89, 1.56], [2.09, 2.5, 10.63], [5.91, 6.91, 8.98], [8.91, 9.67, 3.01]], "N": [[0.8, 9.59, 10.88], [3.65, 8.66, 4.2], [8.28, 2.5, 11.11], [0.62, 1.03, 1.76], [9.85, 5.22, 0.19], [1.21, 4.0, 1.84], [9.06, 3.07, 5.9], [2.87, 8.36, 1.09], [2.89, 2.99, 6.42], [0.54, 1.33, 7.03], [3.05, 5.88, 7.85], [11.04, 1.11, 9.93], [1.81, 8.45, 6.41], [10.45, 9.57, 8.09], [2.11, 5.76, 10.97], [5.67, 9.28, 2.29], [3.56, 10.97, 6.47]], "O": [[9.63, 2.97, 2.2], [10.47, 6.94, 6.4], [11.1, 7.08, 1.47], [3.27, 5.84, 2.59], [3.16, 10.9, 2.42], [3.65, 1.64, 8.65], [7.8, 1.27, 3.07], [0.66, 2.42, 4.31], [6.1, 4.31, 10.26], [1.92, 5.02, 5.14], [9.4, 8.08, 10.46], [6.11, 4.09, 5.6], [9.78, 0.39, 4.83], [7.21, 4.72, 1.81], [4.77, 8.15, 7.05], [6.09, 9.8, 5.35], [9.49, 3.2, 8.46], [8.51, 5.57, 4.37], [0.5, 4.35, 7.57], [5.18, 6.48, 0.75], [9.26, 11.1, 0.83], [4.34, 3.66, 1.14], [6.83, 2.69, 8.29], [0.52, 7.27, 8.89], [5.86, 10.49, 8.24], [3.41, 3.11, 3.59], [8.0, 7.27, 1.74], [7.98, 5.87, 6.9], [3.02, 8.12, 9.28], [7.39, 1.14, 5.96], [8.9, 0.8, 8.35], [5.92, 1.18, 10.33], [6.17, 6.96, 3.8], [8.6, 8.35, 5.01], [3.72, 10.72, 10.45], [0.55, 9.42, 2.65], [1.47, 10.91, 4.61], [6.54, 8.48, 10.64]], "Sr": [[4.37, 5.79, 4.8], [9.8, 5.61, 8.63], [8.23, 10.08, 6.55], [4.82, 3.78, 7.82], [7.78, 10.3, 10.04]]}}, "density": {"method": "The volume that VASP's r²SCAN+rVV10 gave after the learned potential's quench.", "known_error": "It was 4% from the measured density (root mean square) in 45 oxide glasses and dense films.", "g_per_cm3": 3.69}, "thermal_conductivity": {"method": "Calculated by the harmonic theory of Allen and Feldman, in r²SCAN+rVV10 without spin, by our plane-wave PAW DFT code. That relaxed the cell's atoms again at its volume, to 0.003 eV/Å, and found its force constants by perturbation theory, at 500 eV and Γ. They were interpolated to 4×4×4 wavevectors, with the long-ranged forces of the Born charges. A mode's diffusivity sums its couplings to the others by the heat flux, and we gave that sum's delta function a Gaussian's standard deviation of 1.3 meV, which is four spacings of the lower half of the modes. The modes have Bose–Einstein statistics, and the structure is frozen at every temperature. Anharmonicity, the long free paths of sound waves, any electrons' heat and a film's interfaces are left out.", "known_error": "It usually reads low, and it failed its check on films. For about 55 bulk oxide glasses at room temperature, it gave a median 0.8 of the measured value, and 0.65 to 1.1 for eight in ten. About a quarter of those were measured as diffusivities, which we multiplied by our own heat capacities. For 19 oxide and nitride films the median was 0.8 too, but that range was 0.5 to 1.6, and it predicted the changes between one laboratory's films no better than assuming none. In–Zn and In–Ga–Zn oxides read 0.45 to 0.75, and no oxide of Hf or Zr could be checked. Other temperatures are nearly unchecked, and the cold values can be much lower still, as Si₃N₄'s was at 100 K.", "at_300_k_w_per_m_k": 0.84, "along_x_y_and_z_at_300_k_w_per_m_k": [0.758, 0.839, 0.923], "by_temperature_w_per_m_k": {"100 K": 0.359, "150 K": 0.538, "200 K": 0.671, "250 K": 0.769, "300 K": 0.84, "400 K": 0.932, "500 K": 0.985, "600 K": 1.02}}, "dielectric_response": {"method": "Perturbation theory in r²SCAN+rVV10 by our DFT code, on a shifted 2×2×2 mesh, with the ions' part from the harmonic modes at Γ. One soft mode can dominate that part in a cell.", "known_error": "These weren't themselves checked against measurements. In 356 oxide cells both constants were a median 2% above those of a method in VASP, whose static constant erred by about 25% against measured oxides. That one was 1.6 to 1.8 times too high for five of nine films with much La or Zr, and only 0.4 to 0.6 of the four highest measured constants, those of Nb₂O₅, SrTa₂O₆, LaLuO₃ and a bismuth borate.", "electronic_dielectric_constant": 3.32, "static_dielectric_constant": 12.0, "mean_born_charges_e": {"Al": 2.48, "Ba": 2.67, "N": -2.27, "O": -2.02, "Sr": 2.49}}, "run_times": ["r²SCAN+rVV10 relaxation, perturbation theory with a field and Allen–Feldman sums in our DFT code (101 atoms): 445 s on 16 vCPUs (AMD EPYC)."]}